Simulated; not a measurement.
{"formula": "YMg2Ni9", "space_group": "R-3m", "property": "surface energy and work function", "of": {"face": "(1 0 -1 1)", "terminations": ["Y, with Ni at 0.33 Å beneath it as cut", "Ni, with Mg at 0.26 Å beneath it as cut"]}, "method": {"name": "r²SCAN on a slab", "program": "dft", "known_error": "In our r²SCAN tests on four faces of Fe and Ni, work functions were 0.25 to 1.0 eV too low, and Fe's mean surface energy matched measurement; other magnets' are untested."}, "notes": ["The slab was started in the crystal's magnetic order, and no other was tried at the face.", "The surface stress is rough: in our test on one face of a metal, it went from 0.8 to 1.9 N/m with the mesh and the thickness.", "The moments are sizes, for each element's outermost atoms, however deep those lie. Each is within a sphere whose radius is about 0.4 of its atom's shortest bond, so a change in that bond at the face changes the value by that alone.", "The cut breaks 23.6 Y–Ni (2.78 to 3.11 Å), 21.0 Mg–Ni (2.78 to 2.83 Å), 18.4 Ni–Ni (2.39 to 2.78 Å), 5.3 Mg–Mg (2.97 Å) and 2.6 Y–Mg (3.37 Å) bonds per nm², for the two new faces together.", "The slab's two sides differ, so its energy and stress are their means, and any pair of numbers is in the order of the terminations.", "The slab is bare and stoichiometric. A learned potential (PET-OMat) chose its cut and starting positions, from which r²SCAN relaxed it, with its middle held. A reconstruction may have been missed, and no other thickness was tried."], "caution": "The crystal's structure or ground state is in some doubt; see the notes after the results.", "structure": {"cell": {"a": 4.809, "c": 23.393}, "sites": [["Y", "3a", 0, 0, 0], ["Mg", "6c", 0, 0, 0.144], ["Ni", "3b", 0, 0, 0.5], ["Ni", "6c", 0, 0, 0.3337], ["Ni", "18h", 0.1654, 0.8346, 0.2492]], "relaxed_in": "r²SCAN", "starting_structure": "a calculated one from the Materials Cloud three-dimensional crystals database, as copied in the data set Massive Atomic Diversity", "slab": {"atoms": 36, "thickness_A": 12.3, "surface_cell": {"a": 4.81, "b": 8.28, "gamma": 106.9}}}, "values": {"mean_surface_energy_J_per_m2": 1.96, "work_function_eV": [3.1, 3.92], "mean_tensile_surface_stress_averaged_over_directions_N_per_m": 1.5, "outer_atoms_move_out_from_slab_middle_A": [{"Y": -0.17}, {"Ni": -0.11}], "moment_within_spheres_of_topmost_atoms_μB": [{"Ni": 0.34}, {"Ni": 0.73}], "their_moment_within_spheres_in_the_crystal_μB": [{"Ni": 0.45}, {"Ni": 0.45}]}, "ground_state": {"method": "r²SCAN", "program": "dft", "energy_above_hull_meV_per_atom": 0, "magnetic_order": "ferromagnetic"}, "notes_on_the_results": {"notes": ["Another cut of this face gives 1.96 J/m².", "The remaining notes are on the crystal's structure and ground state.", "DFT often gives a metal weak moments that the real one lacks, so this one's may not be real."]}, "run_times": {"this_property": ["The learned potential PET-OMat, first guess at the structure, which DFT may not use (12 atoms): 13 s on 4 vCPUs (AMD EPYC).", "The learned potential PET-OMat, screening and relaxations of candidate slabs, 3 runs (at most 96 atoms): from 52 s (1 face) to 3.0 min (12 faces) on 16 vCPUs (AMD EPYC), summing to 6.0 min.", "r²SCAN relaxation in a fixed cell, 5 runs (spin-polarised, cell with vacuum): from 58 s (24 atoms, 64 k-points, 4 steps) to 5.5 min (72 atoms, 24 k-points, 5 steps) on 16 vCPUs, summing to 14 min.", "r²SCAN single point, 10 runs (spin-polarised): from 56 s (24 atoms, 144 k-points, cell with vacuum) to 11 min (72 atoms, 48 k-points, cell with vacuum) on 16 vCPUs (Intel Xeon), summing to 44 min.", "Together these used 17 vCPU-hours.", "These runs were for 5 cuts of its faces together."]}}